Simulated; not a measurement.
{"formula": "Rb2ZnU3S8", "space_group": "R3m", "property": "Bader charges", "method": {"name": "r²SCAN+rVV10, with Bader's analysis of the density", "program": "our DFT code", "known_error": "In our tests on over 100 crystals, our DFT code's and VASP's mean charges of an element differed by 0.01 e in the median, and by about 0.3 e at most, in perchlorates, where our DFT code's match a calculation with all the electrons."}, "notes": ["A Bader charge is not an oxidation state: in a salt it's usually smaller, and in an alloy it also counts how the atoms share the space.", "Our own script averages the atoms' charges, and gives any maximum of the density on a bond between two like atoms of a non-metal or metalloid to those atoms.", "The values leave out spin–orbit coupling.", "The remaining notes are on the crystal's structure and ground state.", "A partly filled 5f shell has several states in r²SCAN, and a calculation can end in one that is up to 0.1 eV per atom above the lowest, with another gap and another ranking of the magnetic orders.", "The ground state's moments on uranium are the spins alone, without the orbital moments that spin–orbit coupling brings. The real moments on uranium, and their order, may be quite different, or they may vanish.", "r²SCAN puts the filled 5f levels of uranium too high and the empty ones too low, so the real gap may be much wider than r²SCAN's.", "With spin–orbit coupling a gap in r²SCAN+rVV10 is usually too narrow, so it needn't be nearer the real one than the gap without.", "r²SCAN+rVV10 can choose the wrong magnetic order, or give one to a crystal that really has none."], "caution": "The crystal's structure or ground state is in some doubt; see the notes after the results.", "values": {"mean_charges_e": {"Rb": 0.84, "Zn": 0.98, "U": 2.11, "S": -1.13}, "mean_basin_volumes_Å3": {"Rb": 29.2, "Zn": 15.9, "U": 19.8, "S": 33.6}}, "structure": {"cell": {"a": 8.006, "c": 24.047}, "sites": [["Rb", "3a", 0, 0, 0], ["Rb", "3a", 0, 0, 0.3562], ["Zn", "3a", 0, 0, 0.5506], ["U", "9b", 0.168, 0.832, 0.8311], ["S", "3a", 0, 0, 0.2241], ["S", "3a", 0, 0, 0.7736], ["S", "9b", 0.1552, 0.8448, 0.1058], ["S", "9b", 0.1656, 0.8344, 0.5614]], "relaxed_in": "r²SCAN+rVV10", "starting_structure": "a calculated one from the Alexandria database"}, "ground_state": {"method": "r²SCAN+rVV10", "program": "our DFT code", "energy_above_hull_meV_per_atom": 93, "magnetic_order": "ferromagnetic", "kind_of_order_is_decided_in_this_method": false}, "notes_on_the_results": {"notes": ["The basins leave out 10% of the cell, where the density is under 0.001 electrons per bohr³.", "The remaining notes are on the crystal's structure and ground state.", "The magnetic order is undecided, since the lowest states are too close to rank with confidence."]}, "run_times": {"this_property": ["Our DFT code, r²SCAN+rVV10 single point with Bader charges (14 atoms, 98 k-points, spin-polarised): 2.8 min on 16 vCPUs (Intel Xeon)."]}}